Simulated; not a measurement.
{"formula": "TiNb3(PO4)6", "space_group": "P1", "property": "Bader charges", "method": {"name": "r²SCAN+U (U = 1.4 eV on Ti), with Bader's analysis of the density", "program": "our DFT code", "known_error": "In our tests on over 100 crystals, our DFT code's and VASP's mean charges of an element differed by 0.01 e in the median, and by about 0.3 e at most, in perchlorates, where our DFT code's match a calculation with all the electrons."}, "notes": ["Sites are numbered by element in the order of the structure's list, and are given only where an element's atoms differ by 0.05 e or more.", "A Bader charge is not an oxidation state: in a salt it's usually smaller, and in an alloy it also counts how the atoms share the space.", "Our own script averages the atoms' charges, and gives any maximum of the density on a bond between two like atoms of a non-metal or metalloid to those atoms.", "The remaining notes are on the crystal's structure and ground state.", "r²SCAN+U can choose the wrong magnetic order, or give one to a crystal that really has none.", "A U can give moments to a compound with one d electron that really has none, as it does the metal SrVO₃, and VO₂, whose ions really pair.", "With a U, an order of the d orbitals can distort a crystal far more than it really does."], "caution": "The crystal's structure or ground state is in some doubt; see the notes after the results.", "values": {"mean_charges_e": {"Ti": 2.24, "Nb": 3.03, "P": 3.92, "O": -1.45}, "charges_of_unlike_sites_e": {"O1": -1.52, "O2": -1.5, "O3": -1.45, "O4": -1.42, "O5": -1.41, "O6": -1.41, "O7": -1.42, "O8": -1.51, "O9": -1.41, "O10": -1.45, "O11": -1.41, "O12": -1.44, "O13": -1.44, "O14": -1.42, "O15": -1.41, "O16": -1.45, "O17": -1.52, "O18": -1.44, "O19": -1.45, "O20": -1.45, "O21": -1.44, "O22": -1.42, "O23": -1.51, "O24": -1.51}, "mean_basin_volumes_Å3": {"Ti": 8.0, "Nb": 8.8, "P": 2.8, "O": 16.5}}, "structure": {"cell": {"a": 8.689, "b": 8.691, "c": 8.935, "alpha": 90.18, "beta": 118.84, "gamma": 119.96}, "sites": [["Ti", "1a", 0, 0, 0], ["Nb", "1a", 0.0007, 0.4995, 0.5004], ["Nb", "1a", 0.5672, 0.2827, 0.8495], ["Nb", "1a", 0.5671, 0.7831, 0.3467], ["P", "1a", 0.0655, 0.3917, 0.1705], ["P", "1a", 0.0666, 0.1738, 0.6781], ["P", "1a", 0.501, 0.1083, 0.1744], ["P", "1a", 0.5065, 0.8905, 0.68], ["P", "1a", 0.7842, 0.6737, 0.1732], ["P", "1a", 0.7879, 0.6135, 0.6785], ["O", "1a", 0.0555, 0.156, 0.8387], ["O", "1a", 0.0557, 0.2159, 0.1465], ["O", "1a", 0.0695, 0.435, 0.3397], ["O", "1a", 0.0875, 0.3554, 0.6433], ["O", "1a", 0.2657, 0.1907, 0.7055], ["O", "1a", 0.273, 0.5623, 0.1993], ["O", "1a", 0.2881, 0.729, 0.6408], ["O", "1a", 0.3135, 0.0942, 0.153], ["O", "1a", 0.4929, 0.9282, 0.1988], ["O", "1a", 0.5048, 0.8598, 0.5091], ["O", "1a", 0.5156, 0.0722, 0.7059], ["O", "1a", 0.52, 0.1382, 0.0121], ["O", "1a", 0.6324, 0.4949, 0.0089], ["O", "1a", 0.633, 0.4408, 0.7042], ["O", "1a", 0.6384, 0.7088, 0.1977], ["O", "1a", 0.6502, 0.6402, 0.506], ["O", "1a", 0.6815, 0.8971, 0.8434], ["O", "1a", 0.7101, 0.2699, 0.3454], ["O", "1a", 0.869, 0.0072, 0.5054], ["O", "1a", 0.8765, 0.3808, 0.0071], ["O", "1a", 0.902, 0.6305, 0.3422], ["O", "1a", 0.9188, 0.5617, 0.6473], ["O", "1a", 0.9377, 0.7848, 0.8403], ["O", "1a", 0.9415, 0.8386, 0.1546]], "relaxed_in": "r²SCAN+U (U = 1.4 eV on Ti)", "starting_structure": "a calculated one from the Materials Project"}, "ground_state": {"method": "r²SCAN+U", "program": "our DFT code", "energy_above_hull_meV_per_atom": 0, "magnetic_order": "ferromagnetic", "kind_of_order_is_decided_in_this_method": false}, "notes_on_the_results": {"notes": ["The basins leave out 8% of the cell, where the density is under 0.001 electrons per bohr³.", "The remaining notes are on the crystal's structure and ground state.", "The crystal's structure is within 0.1 Å of space group R3.", "The crystal's relaxation began in space group R3 with 34 atoms in the primitive cell, and didn't keep that symmetry.", "The magnetic order is undecided, since the lowest states are too close to rank with confidence. The spins lie 8.7 Å or more apart and hardly couple, so they would be paramagnetic at all but the lowest temperatures."]}, "run_times": {"this_property": ["Our DFT code, r²SCAN+U single point with Bader charges (34 atoms, 108 k-points, spin-polarised): 2.5 min on 16 vCPUs (AMD EPYC)."]}}